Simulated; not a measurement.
{"material": "amorphous Ge₂₂Sb₁₀Se₃₉Te₂₉", "nominal_atomic_percent": {"Ge": 22.0, "Sb": 10.0, "Se": 39.0, "Te": 29.0}, "how_its_cells_were_made": "A learned potential (a NEP) cooled 6 melts of about 100 atoms (starting temperature 1200 K) at 0.7 K/ps, under 0.3 GPa, and another, PET-MAD, annealed them. VASP, in r²SCAN+rVV10 without spin, then relaxed each glass's atoms and volume at 0 K. The melts were cooled under a load, which was chosen to bring six trial glasses near their measured densities. So fast a quench leaves more disorder than a real glass has, and the composition may really crystallise or unmix.", "cell": "Number 3 of 6. One cell's values scatter about the glass's.", "atoms_in_the_cell": {"Ge": 22, "Sb": 10, "Se": 39, "Te": 29}, "structure": {"method": "A learned potential's quench, last relaxed in r²SCAN+rVV10 by our DFT code.", "cubic_cell_side_angstrom": 14.892, "positions_angstrom": {"Ge": [[2.5, 9.87, 3.06], [13.78, 14.82, 6.51], [9.47, 2.13, 13.63], [10.33, 0.88, 5.97], [14.56, 7.21, 9.23], [10.7, 9.18, 1.95], [2.49, 5.65, 11.29], [5.08, 13.35, 9.83], [11.92, 1.92, 12.99], [5.82, 7.28, 10.17], [10.28, 8.9, 13.21], [5.47, 5.44, 6.93], [5.96, 9.57, 13.0], [9.61, 1.31, 2.53], [8.19, 14.34, 11.55], [4.09, 6.3, 3.22], [11.64, 0.76, 9.14], [8.65, 9.95, 5.22], [13.53, 9.6, 11.91], [10.96, 12.75, 11.17], [2.12, 14.06, 7.81], [13.07, 1.79, 3.55]], "Sb": [[4.71, 1.2, 6.9], [0.61, 3.68, 13.65], [7.03, 9.09, 1.28], [13.94, 9.84, 0.49], [2.96, 11.56, 14.58], [7.24, 12.45, 6.99], [8.81, 6.69, 7.58], [11.89, 6.33, 4.94], [3.04, 1.62, 11.35], [6.69, 3.58, 3.54]], "Se": [[5.61, 7.74, 14.44], [6.1, 13.27, 12.02], [11.65, 13.78, 6.15], [9.28, 10.81, 7.32], [4.23, 8.54, 4.02], [14.56, 11.29, 13.24], [13.06, 14.74, 13.51], [9.55, 1.84, 7.89], [11.74, 2.65, 10.77], [0.47, 9.06, 10.54], [2.7, 13.29, 10.03], [8.57, 0.31, 4.43], [3.78, 7.65, 11.33], [0.6, 6.13, 12.64], [0.07, 12.94, 7.42], [3.81, 13.7, 6.19], [8.98, 7.63, 5.04], [7.67, 4.63, 6.43], [3.27, 12.12, 3.03], [7.17, 9.07, 11.03], [0.53, 2.2, 11.5], [12.62, 7.81, 13.17], [9.22, 7.68, 0.83], [13.76, 1.71, 8.02], [9.77, 13.47, 13.12], [14.81, 0.42, 4.41], [11.77, 0.51, 1.98], [6.48, 10.91, 5.02], [7.48, 10.89, 14.28], [11.65, 2.68, 5.19], [3.98, 10.77, 12.36], [7.99, 1.8, 11.77], [12.9, 3.72, 14.18], [9.73, 10.87, 3.3], [14.73, 8.05, 6.97], [6.04, 0.45, 9.04], [5.61, 11.39, 8.67], [9.3, 13.53, 9.59], [6.36, 5.98, 2.6]], "Te": [[12.35, 8.72, 6.4], [5.53, 7.93, 7.61], [5.21, 11.9, 1.34], [8.15, 0.58, 0.5], [9.44, 5.89, 11.85], [2.47, 5.63, 1.29], [14.28, 11.9, 2.4], [11.28, 10.21, 10.62], [4.68, 3.99, 8.86], [9.33, 3.89, 2.59], [1.64, 0.95, 0.69], [3.92, 3.97, 12.67], [14.03, 3.98, 2.54], [3.61, 4.73, 5.24], [12.17, 6.54, 10.12], [9.03, 4.64, 14.31], [5.57, 2.06, 1.34], [11.22, 5.1, 7.91], [2.12, 8.95, 0.64], [7.21, 5.05, 10.36], [1.58, 5.44, 8.86], [2.92, 2.9, 2.31], [14.56, 5.29, 4.94], [0.27, 10.15, 4.31], [3.56, 0.13, 13.82], [13.31, 13.99, 11.12], [2.08, 1.76, 7.82], [12.64, 7.59, 2.42], [11.26, 10.94, 0.1]]}}, "density": {"method": "The volume that VASP's r²SCAN+rVV10 gave after the learned potential's quench.", "known_error": "It was about 4% under the measured density in 32 chalcogenide glasses and films.", "g_per_cm3": 4.82}, "thermal_conductivity": {"method": "Calculated by the harmonic theory of Allen and Feldman, in r²SCAN+rVV10 without spin, by our plane-wave PAW DFT code. That relaxed the cell's atoms again at its volume, to 0.003 eV/Å, and found its force constants by perturbation theory, at 300 eV and Γ. They were interpolated to 4×4×4 wavevectors, with the long-ranged forces of the Born charges. A mode's diffusivity sums its couplings to the others by the heat flux, and we gave that sum's delta function a Gaussian's standard deviation of 0.33 meV, which is four spacings of the lower half of the modes. The modes have Bose–Einstein statistics, and the structure is frozen at every temperature. Anharmonicity, the long free paths of sound waves, any electrons' heat and a film's interfaces are left out.", "known_error": "It usually reads low, and it failed its check on changes. For about 35 chalcogenide glasses and films at room temperature, it gave a median of about 0.75 of the measured value, and 0.6 to 1.15 for eight in ten. Most bulk selenides read about 0.7, as did Ge₂Sb₂Te₅, the best-measured film, while one laboratory's films and two Te-rich glasses mostly read high. It followed the changes among bulk Ge–Ga–Se glasses, but among like tellurides it did worse than assuming none. Other temperatures are unchecked, and many such glasses soften or crystallise below 600 K.", "at_300_k_w_per_m_k": 0.13, "along_x_y_and_z_at_300_k_w_per_m_k": [0.15, 0.0955, 0.145], "by_temperature_w_per_m_k": {"100 K": 0.12, "150 K": 0.126, "200 K": 0.128, "250 K": 0.13, "300 K": 0.13, "400 K": 0.131, "500 K": 0.131, "600 K": 0.131}}, "dielectric_response": {"method": "Perturbation theory in r²SCAN+rVV10 by our DFT code, on one shifted k-point, with the ions' part from the harmonic modes at Γ. One soft mode can dominate that part in a cell.", "known_error": "These weren't checked against measurements, and defect levels in a quenched cell's gap can inflate them. In 99 chalcogenide cells the electronic constant was a median 6% above that of a method in VASP, and the static one 9%. In this cell, the program warned that the k-points may be too few for this response.", "electronic_dielectric_constant": 9.76, "static_dielectric_constant": 17.0, "mean_born_charges_e": {"Ge": 2.36, "Sb": 2.73, "Se": -1.54, "Te": -0.66}}, "run_times": ["r²SCAN+rVV10 relaxation, perturbation theory with a field and Allen–Feldman sums in our DFT code (100 atoms): 2,652 s on 16 vCPUs (AMD EPYC)."]}